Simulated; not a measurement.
{"formula": "Mn5Co6Ru", "space_group": "Cmmm", "property": "Bader charges", "method": {"name": "r²SCAN, with Bader's analysis of the density", "program": "our DFT code", "known_error": "In our tests on over 100 crystals, our DFT code's and VASP's mean charges of an element differed by 0.01 e in the median, and by about 0.3 e at most, in perchlorates, where our DFT code's match a calculation with all the electrons."}, "notes": ["Sites are numbered by element in the order of the structure's list, and are given only where an element's atoms differ by 0.05 e or more.", "A Bader charge is not an oxidation state: in a salt it's usually smaller, and in an alloy it also counts how the atoms share the space.", "Our own script averages the atoms' charges, and gives any maximum of the density on a bond between two like atoms of a non-metal or metalloid to those atoms.", "Electrons between the atoms, as in an electride, count as an atom's unless the density has a maximum there.", "The remaining notes are on the crystal's structure and ground state.", "r²SCAN puts the magnetic metals Cr, Fe and Co too low in energy beside many of their compounds, so one that has been made can seem unstable, most of all where that element is among its competing phases.", "r²SCAN can give a metal moments that are too large, or that the real one lacks, and can choose the wrong order.", "r²SCAN's large moments on Mn made several metals' volumes over 5% too large in our tests."], "caution": "The crystal's structure or ground state is in some doubt; see the notes after the results.", "values": {"mean_charges_e": {"Mn": 0.5, "Co": -0.35, "Ru": -0.4}, "charges_of_unlike_sites_e": {"Co1": -0.27, "Co2": -0.39}, "mean_basin_volumes_Å3": {"Mn": 10.7, "Co": 12.3, "Ru": 15.2}}, "structure": {"cell": {"a": 4.07, "b": 12.197, "c": 5.745}, "sites": [["Mn", "2a", 0, 0, 0], ["Mn", "4i", 0, 0.3322, 0], ["Mn", "4j", 0, 0.3308, 0.5], ["Co", "4l", 0, 0.5, 0.2524], ["Co", "8n", 0, 0.1653, 0.2512], ["Ru", "2d", 0, 0, 0.5]], "relaxed_in": "r²SCAN", "starting_structure": "a calculated one from the Alexandria database"}, "ground_state": {"method": "r²SCAN", "program": "our DFT code", "energy_above_hull_meV_per_atom": 54, "magnetic_order": "ferromagnetic"}, "notes_on_the_results": {"notes": ["The remaining notes are on the crystal's structure and ground state.", "The crystal's relaxation moved far from the starting structure.", "The crystal's relaxation began in space group P2/m with 12 atoms in the primitive cell, and ended within 0.03 Å of the higher symmetry of space group Cmmm.", "The ground state leaves out spin–orbit coupling, which is strong on Ru, and can change or remove the moments, and with them the order and any gap."]}, "run_times": {"this_property": ["Our DFT code, r²SCAN single point with Bader charges (12 atoms, 576 k-points, spin-polarised): 88 s on 16 vCPUs (Intel Xeon)."]}}